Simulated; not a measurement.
{"material": "amorphous Si oxynitride with 45% N", "nominal_atomic_percent": {"N": 27.91, "O": 34.11, "Si": 37.98}, "how_its_cells_were_made": "The learned potential PET-MAD-S 1.6 cooled 6 melts of about 100 atoms (starting temperature 3900 to 4100 K) at 85 to 89 K/ps, with its pressure corrected to DFT's, to 45% of their starting temperature, and then to 300 K in a few ps. VASP, in r²SCAN+rVV10 without spin, then relaxed each glass's atoms and volume at 0 K. Springs kept the hot anions from pairing. So fast a quench leaves more disorder than a real glass has, and the composition may really crystallise or unmix.", "cell": "Number 2 of 6. One cell's values scatter about the glass's.", "atoms_in_the_cell": {"N": 28, "O": 34, "Si": 38}, "structure": {"method": "A learned potential's quench, last relaxed in r²SCAN+rVV10 by our DFT code.", "cubic_cell_side_angstrom": 10.815, "positions_angstrom": {"N": [[3.47, 1.91, 7.09], [3.44, 0.4, 9.72], [0.58, 2.9, 6.07], [3.46, 10.54, 3.74], [8.25, 2.73, 9.95], [7.11, 8.1, 0.48], [4.84, 0.44, 1.35], [5.63, 6.15, 1.36], [3.45, 6.06, 10.2], [0.07, 2.55, 9.28], [2.91, 7.57, 5.31], [8.25, 7.45, 5.35], [6.47, 7.14, 3.77], [2.75, 4.71, 5.89], [6.07, 10.79, 5.28], [1.5, 0.26, 5.56], [0.57, 1.16, 3.52], [3.75, 9.91, 6.56], [9.58, 0.93, 7.93], [1.2, 8.93, 3.48], [2.02, 6.87, 1.6], [8.9, 3.6, 7.22], [0.55, 10.65, 10.21], [2.5, 9.76, 1.24], [9.5, 3.33, 4.12], [6.1, 4.68, 10.35], [8.83, 0.79, 4.9], [5.26, 2.07, 9.6]], "O": [[7.06, 4.34, 3.76], [3.44, 4.45, 1.17], [7.11, 10.39, 2.19], [2.34, 8.65, 9.68], [0.08, 8.64, 1.11], [6.24, 10.42, 9.98], [5.47, 7.85, 6.23], [8.69, 8.49, 2.7], [9.33, 6.93, 7.68], [1.41, 6.17, 4.08], [7.35, 8.3, 8.69], [1.07, 4.71, 10.76], [8.25, 6.19, 10.06], [8.57, 4.05, 1.57], [9.19, 1.61, 1.99], [4.15, 5.96, 3.62], [9.34, 9.46, 6.7], [1.2, 4.74, 8.13], [6.83, 2.14, 0.94], [6.62, 1.75, 3.38], [4.89, 3.57, 5.09], [7.01, 2.58, 5.76], [2.71, 3.08, 9.47], [0.18, 7.87, 5.77], [1.53, 0.37, 8.04], [3.48, 7.35, 7.83], [8.9, 10.12, 0.5], [4.62, 8.52, 2.41], [4.93, 8.24, 9.77], [10.62, 5.19, 5.91], [2.75, 2.4, 4.56], [9.0, 5.98, 3.16], [6.47, 5.41, 6.04], [9.85, 8.41, 9.61]], "Si": [[2.59, 0.34, 6.85], [8.7, 7.43, 9.07], [9.84, 3.71, 5.86], [4.52, 10.47, 5.1], [6.59, 6.95, 5.48], [8.57, 4.43, 3.18], [2.22, 10.13, 10.38], [1.32, 7.71, 4.66], [4.98, 0.54, 10.43], [2.93, 5.96, 4.68], [9.35, 0.19, 6.43], [1.27, 1.87, 4.94], [9.29, 2.66, 8.49], [6.4, 8.82, 9.9], [9.51, 7.85, 6.37], [7.07, 1.22, 4.88], [2.28, 5.6, 0.63], [1.16, 4.51, 6.53], [3.67, 1.96, 8.86], [6.31, 0.95, 2.04], [3.92, 9.98, 2.15], [3.53, 3.15, 5.77], [4.62, 5.19, 0.32], [1.24, 3.79, 9.44], [5.13, 6.99, 2.77], [9.75, 1.68, 3.56], [1.5, 8.38, 1.82], [1.65, 10.52, 3.92], [3.89, 8.17, 6.53], [8.49, 2.59, 0.88], [10.27, 9.48, 10.74], [0.25, 0.88, 8.89], [6.92, 6.26, 0.24], [3.5, 7.54, 9.42], [6.42, 4.0, 5.21], [7.95, 9.22, 1.47], [8.17, 7.3, 3.65], [6.53, 3.07, 10.11]]}}, "density": {"method": "The volume that VASP's r²SCAN+rVV10 gave after the learned potential's quench.", "known_error": "It was 4% from the measured density (root mean square) in 45 oxide glasses and dense films.", "g_per_cm3": 2.63}, "thermal_conductivity": {"method": "Calculated by the harmonic theory of Allen and Feldman, in r²SCAN+rVV10 without spin, by our plane-wave PAW DFT code. That relaxed the cell's atoms again at its volume, to 0.003 eV/Å, and found its force constants by perturbation theory, at 500 eV and Γ. They were interpolated to 4×4×4 wavevectors, with the long-ranged forces of the Born charges. A mode's diffusivity sums its couplings to the others by the heat flux, and we gave that sum's delta function a Gaussian's standard deviation of 1.7 meV, which is four spacings of the lower half of the modes. The modes have Bose–Einstein statistics, and the structure is frozen at every temperature. Anharmonicity, the long free paths of sound waves, any electrons' heat and a film's interfaces are left out.", "known_error": "It usually reads low, and it failed its check on films. For about 55 bulk oxide glasses at room temperature, it gave a median 0.8 of the measured value, and 0.65 to 1.1 for eight in ten. About a quarter of those were measured as diffusivities, which we multiplied by our own heat capacities. For 19 oxide and nitride films the median was 0.8 too, but that range was 0.5 to 1.6, and it predicted the changes between one laboratory's films no better than assuming none. In–Zn and In–Ga–Zn oxides read 0.45 to 0.75, and no oxide of Hf or Zr could be checked. Other temperatures are nearly unchecked, and the cold values can be much lower still, as Si₃N₄'s was at 100 K.", "cautions": ["Some of these results are doubtful; see the notes after them."], "at_300_k_w_per_m_k": 1.04, "along_x_y_and_z_at_300_k_w_per_m_k": [1.12, 0.982, 1.04], "by_temperature_w_per_m_k": {"100 K": 0.434, "150 K": 0.656, "200 K": 0.822, "250 K": 0.948, "300 K": 1.04, "400 K": 1.18, "500 K": 1.26, "600 K": 1.32}, "notes_on_the_results": {"cautions": ["In this cell, halving or doubling the Gaussian changes the value at 100 K by 10%."]}}, "dielectric_response": {"method": "Perturbation theory in r²SCAN+rVV10 by our DFT code, on a shifted 2×2×2 mesh, with the ions' part from the harmonic modes at Γ. One soft mode can dominate that part in a cell.", "known_error": "These weren't themselves checked against measurements. In 356 oxide cells both constants were a median 2% above those of a method in VASP, whose static constant erred by about 25% against measured oxides. That one was 1.6 to 1.8 times too high for five of nine films with much La or Zr, and only 0.4 to 0.6 of the four highest measured constants, those of Nb₂O₅, SrTa₂O₆, LaLuO₃ and a bismuth borate.", "electronic_dielectric_constant": 3.01, "static_dielectric_constant": 5.88, "mean_born_charges_e": {"N": -2.15, "O": -1.79, "Si": 3.19}}, "run_times": ["r²SCAN+rVV10 relaxation, perturbation theory with a field and Allen–Feldman sums in our DFT code (100 atoms): 393 s on 16 vCPUs (AMD EPYC)."]}